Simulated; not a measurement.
{"formula": "Co2Fe3Ti(PO4)6", "space_group": "R3", "property": "orbital make-up of the electronic states", "method": {"name": "r²SCAN+U (U = 2.3 eV on Co, 2.5 eV on Fe and 1.4 eV on Ti), with Löwdin's projections of the states", "program": "our DFT code", "known_error": "In our tests on eleven compounds of Cr to Ni, VASP's U, which acts on other orbitals than our DFT code's, gave the d states 1 to 9 points more of the valence edge, in one made the lowest empty state another band's, and moved the d states' centre up by up to 0.4 eV and the anion's p down by up to 0.6 in the five where those were compared, while another choice of orbitals often changes a share by 10 to 60% of itself."}, "notes": ["Our DFT code projects the states on free atoms' orbitals, made orthogonal by Löwdin's method, and our own script averages over energy, so counts and shares are approximate.", "A shell's centre is the mean energy of the middle 80% of its filled states, over all its element's atoms, and its marks are the means around their 10% and 90% points. Its count includes its share of the bonds, so a formally empty shell has one too.", "What a shell has below the lowest energy that is counted, as in the 2s bands of N, O and F, is left out, so its count can be short.", "Energies are from the valence-band top, and states are counted down to −12 eV. A shell may have gaps between its marks, so its centre is a mean and needn't be a level. Weight in a distant band can pull a mark far out, and the centre too.", "The U lowers the filled states of the shell that it acts on and raises the empty ones, so these figures depend on its size.", "The shares of the highest filled and the lowest empty state are means over any states that are degenerate with them. Those within 0.3 eV can differ, since a flatter band nearby can outweigh that state.", "The rest of the states lies in shells that aren't named, such as most elements' outer s, or in no orbital, as between the atoms. Most metals' empty p shells aren't projected on, so their neighbours' counts and shares take in part of that weight.", "The remaining notes are on the crystal's structure and ground state.", "In our tests on oxides, the gap in r²SCAN with a U missed measured ones by 0.5 eV on average, and was about as often too wide as too narrow.", "r²SCAN+U can choose the wrong magnetic order, or give one to a crystal that really has none."], "caution": "The crystal's structure or ground state is in some doubt; see the notes after the results.", "structure": {"cell": {"a": 8.56, "c": 20.327}, "sites": [["Co", "3a", 0, 0, -0.0005], ["Co", "3a", 0, 0, 0.4994], ["Fe", "3a", 0, 0, 0.1424], ["Fe", "3a", 0, 0, 0.353], ["Fe", "3a", 0, 0, 0.644], ["Ti", "3a", 0, 0, 0.8547], ["P", "9b", 0.0007, 0.7044, 0.2473], ["P", "9b", 0.0375, 0.369, 0.4152], ["O", "9b", 0.0056, 0.8042, 0.3096], ["O", "9b", 0.0109, 0.1947, 0.809], ["O", "9b", 0.0072, 0.83, 0.9221], ["O", "9b", 0.0209, 0.182, 0.4278], ["O", "9b", 0.1416, 0.6779, 0.8528], ["O", "9b", 0.1434, 0.4612, 0.3538], ["O", "9b", 0.1625, 0.4849, 0.7399], ["O", "9b", 0.1707, 0.684, 0.2376]], "relaxed_in": "r²SCAN+U (U = 2.3 eV on Co, 2.5 eV on Fe and 1.4 eV on Ti)", "starting_structure": "a calculated one from the Materials Project"}, "values": {"filled_shells": {"Co 3d": {"electrons_per_atom": 7.0, "centre_eV": -3.57, "lower_mark_eV": -6.7, "upper_mark_eV": -0.6}, "Fe 3d": {"electrons_per_atom": 5.6, "centre_eV": -5.6, "lower_mark_eV": -7.7, "upper_mark_eV": -1.7}, "Ti 3d": {"electrons_per_atom": 1.9, "centre_eV": -4.13, "lower_mark_eV": -7.4, "upper_mark_eV": -1.2}, "P 3p": {"electrons_per_atom": 1.0, "centre_eV": -5.22, "lower_mark_eV": -7.1, "upper_mark_eV": -2.4}, "O 2p": {"electrons_per_atom": 5.1, "centre_eV": -3.02, "lower_mark_eV": -7.0, "upper_mark_eV": -0.5}}, "shares_within_0.3_eV_of_the_valence_band_top_percent": {"O 2p": 85, "Co 3d": 9, "Fe 3d": 4, "the rest": 2}, "shares_within_0.3_eV_of_the_conduction_band_bottom_percent": {"Co 3d": 57, "O 2p": 39, "Fe 3d": 2, "the rest": 1}, "shares_of_the_highest_filled_state_percent": {"O 2p": 98, "Co 3d": 1, "the rest": 1}, "shares_of_the_lowest_empty_state_percent": {"Co 3d": 61, "O 2p": 36, "Fe 3d": 1, "the rest": 1}, "other_spins_edge_below_the_valence_band_top_eV": 0.08, "other_spins_edge_above_the_conduction_band_bottom_eV": 2.57, "top_and_bottom_have_opposite_spins": false}, "ground_state": {"method": "r²SCAN+U", "program": "our DFT code", "energy_above_hull_meV_per_atom": 39, "magnetic_order": "ferrimagnetic", "kind_of_order_is_decided_in_this_method": false}, "notes_on_the_results": {"notes": ["The remaining notes are on the crystal's structure and ground state.", "The magnetic order is undecided, since the runs disagree on how the lowest states rank.", "Against the structure on which the magnetic orders were first compared, the lowest one's relaxation strains the crystal by up to 1.1% and shifts atoms by up to 0.09 Å.", "The electrons with a U may settle in several states, and this is the lowest that a search found in this cell."]}, "run_times": {"this_property": ["Our DFT code, r²SCAN+U single point with density of states (36 atoms, 5×5×5 k-mesh, 8×8×8 k-mesh for the density of states, spin-polarised): 13 min on 16 vCPUs (AMD EPYC)."]}}